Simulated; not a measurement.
{"formula": "Pd12Au3Ga", "space_group": "P4/mmm", "property": "band gap", "method": {"name": "HSE06, without phonons or spin–orbit coupling", "program": "dft", "known_error": "In our tests HSE06 closed several narrow gaps, of up to 0.3 eV, and an optical one of 0.75 eV. A zero can also be false where the real crystal has a lower symmetry."}, "caution": "The crystal's structure or ground state is in some doubt; see the notes after the results.", "structure": {"cell": {"a": 3.972, "c": 15.525}, "sites": [["Pd", "1a", 0, 0, 0], ["Pd", "1b", 0, 0, 0.5], ["Pd", "2g", 0, 0, 0.2542], ["Pd", "4i", 0, 0.5, 0.1272], ["Pd", "4i", 0, 0.5, 0.3826], ["Au", "1c", 0.5, 0.5, 0], ["Au", "2h", 0.5, 0.5, 0.2546], ["Ga", "1d", 0.5, 0.5, 0.5]], "relaxed_in": "r²SCAN", "starting_structure": "a calculated one from the Alexandria database"}, "values": {"band_gap_eV": 0.0}, "ground_state": {"method": "r²SCAN", "program": "dft", "energy_above_hull_meV_per_atom": 9, "band_gap_eV": 0.0, "band_gap_with_spin_orbit_eV": 0.0, "magnetic_order": "ferromagnetic", "kind_of_order_is_decided_in_this_method": false}, "notes_on_the_results": {"notes": ["Neither spin has a gap at the Fermi level in HSE06.", "The remaining notes are on the crystal's structure and ground state.", "DFT often gives a metal weak moments that the real one lacks, so this one's may not be real."]}, "run_times": {"this_property": ["HSE06 single point with band energies (16 atoms, 98 k-points, bands at 12 k-points, spin-polarised): 62 s on 32 vCPUs (AMD EPYC)."]}}